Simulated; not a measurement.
{"formula": "Sr2AlTaO6", "space_group": "Fm-3m", "property": "surface energy and band edges", "of": {"face": "(3 1 1)", "termination": "half a plane of Ta, with SrO3 at 0.58 Å beneath it as cut"}, "method": {"name": "r²SCAN on a slab, with HSE06 for the band edges that are marked so", "program": "dft", "known_error": "In our tests on ten faces, ionisation energies were on average 0.4 eV off in HSE06 and 0.8 in r²SCAN, and up to 1.1 and 1.7 too low (MgO), and seven faces' affinities 0.3 and 0.4 eV off on average, and up to 0.9 and 1.2; the surface energy is untested."}, "notes": ["The band edges are the crystal's own, and leave out the face's states in the gap.", "The cut leaves half of one plane on each side, and a face that ends in a whole plane can have very different values.", "The cut breaks 27.8 Sr–O (2.75 Å), 6.0 Ta–O (1.98 Å) and 4.0 Al–O (1.91 Å) bonds per nm², for the two new faces together.", "The slab is bare and stoichiometric. A learned potential (PET-OMat) chose its cut and starting positions, from which r²SCAN relaxed it, with its middle held. A reconstruction may have been missed.", "The remaining notes are on the crystal's structure and ground state.", "In a wide-gap oxide of Ti, V, Nb, Ta, Mo or W, the gap in r²SCAN is typically 0 to 15% below the measured edge of absorption, by our tests.", "With spin–orbit coupling a gap in r²SCAN is usually too narrow, so it needn't be nearer the real one than the gap without."], "caution": "Some of these results are doubtful; see the notes after them.", "structure": {"cell": {"a": 7.787}, "sites": [["Sr", "8c", 0.25, 0.25, 0.25], ["Al", "4a", 0, 0, 0], ["Ta", "4b", 0.5, 0.5, 0.5], ["O", "24e", 0.2457, 0, 0]], "relaxed_in": "r²SCAN", "starting_structure": "a calculated one from the Materials Cloud three-dimensional crystals database, as copied in the data set Massive Atomic Diversity", "slab": {"atoms": 160, "thickness_A": 18.8, "surface_cell": {"a": 9.54, "b": 11.01, "gamma": 73.2}}}, "values": {"surface_energy_J_per_m2": 1.48, "ionisation_energy_eV": 5.86, "electron_affinity_eV": 1.68, "ionisation_energy_hse06_eV": 6.59, "electron_affinity_hse06_eV": 1.36, "gap_at_face_eV": 3.44, "filled_surface_states_above_valence_top_eV": 0.74, "tensile_surface_stress_averaged_over_directions_N_per_m": 1.2, "outer_atoms_move_out_from_slab_middle_A": {"Ta": -0.18}}, "ground_state": {"method": "r²SCAN", "program": "dft", "energy_above_hull_meV_per_atom": 0, "magnetic_order": "none"}, "notes_on_the_results": {"notes": ["Relaxing forms new Ta–O bonds of 1.94 Å in place of severed ones.", "It moves O atoms by up to 2.8 Å, so the values are of a face that has rearranged, and may no longer end as it was cut.", "The values leave out spin–orbit coupling, which takes the crystal's gap from 4.18 to 4.07 eV, and can move both band edges."]}, "run_times": {"this_property": ["The learned potential PET-OMat, first guess at the structure, which DFT may not use (10 atoms): 7 s on 4 vCPUs (Intel Xeon).", "The learned potential PET-OMat, screening and relaxations of candidate slabs, 3 runs (at most 128 atoms): from 61 s (1 face) to 6.8 min (8 faces) on 16 vCPUs, summing to 9.0 min.", "r²SCAN single point, 7 runs: from 8 s (10 atoms, 112 k-points) to 49 s (50 atoms, 16 k-points, cell with vacuum) on 4 vCPUs (AMD EPYC), summing to 3.2 min.", "r²SCAN single point, 6 runs (cell with vacuum): from 15 s (60 atoms, 6 k-points) to 85 s (160 atoms, 6 k-points) on 16 vCPUs (AMD EPYC), summing to 4.3 min.", "r²SCAN relaxation in a fixed cell (30 atoms, 9 k-points, cell with vacuum, 5 steps): 27 s on 4 vCPUs (AMD EPYC).", "r²SCAN relaxation in a fixed cell, 5 runs (cell with vacuum): from 16 s (50 atoms, 9 k-points, 6 steps) to 3.1 min (160 atoms, 4 k-points, 8 steps) on 16 vCPUs (AMD EPYC), summing to 5.8 min.", "r²SCAN single point with band energies, 3 runs (cell with vacuum): from 37 s (50 atoms, 16 k-points, bands at 17 k-points) to 3.7 min (160 atoms, 6 k-points, bands at 14 k-points) on 16 vCPUs (AMD EPYC), summing to 6.0 min.", "r²SCAN single point with band energies (10 atoms, 4×4×4 k-mesh, bands at 1 k-point): 4 s on 4 vCPUs (AMD EPYC).", "HSE06 single point (10 atoms, 4×4×4 k-mesh): 6 s on 16 vCPUs (AMD EPYC).", "HSE06 single point, 2 runs (cell with vacuum): 78 s (30 atoms, 9 k-points) and 26 min (60 atoms, 6 k-points) on 16 vCPUs (AMD EPYC).", "HSE06 single point (100 atoms, 4 k-points, cell with vacuum): 2.3 h on 32 vCPUs (AMD EPYC).", "Together these used 87 vCPU-hours.", "These runs were for 3 cuts of its faces together."]}}